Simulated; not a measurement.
{"formula": "CrRhCl6", "space_group": "C2", "property": "magnetocrystalline anisotropy and orbital moments", "method": {"name": "r²SCAN with spin–orbit coupling, in the projected form, by second variation", "program": "dft", "known_error": "On insulators with first-row d³ or high-spin d⁵ ions in our tests, it missed the measured anisotropy by up to 0.35 meV per magnetic atom. On eight of those in the DFT code, second variation missed by up to 0.13 meV, which was half of that crystal's measured value, and gave the wrong sign for one with a tiny anisotropy. r²SCAN has no unique form for spins that can tilt. On 60 random magnets with small cells, in the DFT code but with older PAW data and coarser k-meshes, the spin–orbit part in its multicollinear form, which we trust less, differed from the projected form's by a median of 21%, and had the other sign for 6. In the projected form, second variation came within 10% of self-consistent runs for 56 of the 58 of those that had both."}, "notes": ["These values belong to the calculated collinear order, which may well not be the real one, and another order would have others.", "The anisotropy is for 0 K, and includes the dipolar energy. We haven't tested the orbital moments against measurements.", "The remaining notes are on the crystal's structure and ground state.", "In our tests on five chlorides and bromides, the gap in r²SCAN with a U was up to 1.5 eV too narrow.", "r²SCAN+U+rVV10 can choose the wrong magnetic order, or give one to a crystal that really has none."], "caution": "Some of these results are doubtful; see the notes after them.", "values": {"anisotropy_constant_MJ_per_m3": 0.013, "anisotropy_energy_meV_per_magnetic_atom": 0.014, "easy_axis": "[0.30 0 1]", "hard_axis": "[1 0 0.02]", "direction_is_clear_of_the_known_error": false, "spin_magnetisation_T": 0.2, "orbital_moments_μB": {"spins along [0.30 0 1]": {"Cr": -0.016, "Rh": 0.006}, "spins along b": {"Cr": -0.016, "Rh": 0.0}}}, "structure": {"cell": {"a": 5.947, "b": 10.295, "c": 6.054, "beta": 108.37}, "sites": [["Cr", "2a", 0, 0, 0], ["Rh", "2a", 0, 0.3332, 0], ["Cl", "4c", 0.2236, 0.167, 0.2335], ["Cl", "4c", 0.2516, 0.9914, 0.7685], ["Cl", "4c", 0.2503, 0.3414, 0.7686]], "relaxed_in": "r²SCAN+U+rVV10 (U = 1 eV on Cr)", "starting_structure": "a calculated one from the Open Quantum Materials Database"}, "ground_state": {"method": "r²SCAN+U+rVV10", "program": "dft", "energy_above_hull_meV_per_atom": 4, "magnetic_order": "ferromagnetic", "kind_of_order_is_decided_in_this_method": false}, "notes_on_the_results": {"notes": ["Spin–orbit coupling is added to the collinear state by second variation. In r²SCAN the spin moments within atomic spheres are Cr 2.69 μB. This calculation leaves out the U, so its moments and gap differ from the ground state's. Without spin–orbit coupling, and on a rough k-mesh, the gap is about 2.1 eV.", "The easiest direction comes out as [0.30 0 1]. Spins along b cost 0.0138 meV per magnetic atom more, and along [1 0 0.02], the hardest, 0.0157. The barrier between the first two is K = 0.0126 MJ/m³, to within about 0.0013 from the k-points and their smearing. K is less than semilocal functionals usually miss by in an insulator, so which direction is easier isn't settled.", "In meV per magnetic atom, the energy along b less that along [0.30 0 1] is made of +0.0157 from spin–orbit coupling in second variation and −0.0019 from the dipolar fields between the atoms (without a sample's shape). Half the change in each element's spin–orbit energy is Cr +0.0043, Rh +0.0064, Cl +0.0051. That splits what two elements cause together equally between them, and would add up to the first part if second order were exact.", "Orbital moments are means over a site's atoms, projected on orthogonalised (Löwdin) atomic orbitals, in second variation, and positive where parallel to the atom's spin.", "The anisotropy field 2|K|/M would be 0.159 T and the hardness 0.63, but no field, magnetic hardness or energy product is given as a value, since K's sign isn't settled.", "The dipolar part is summed over the spin density of the run without spin–orbit coupling. It leaves out each atom's field on itself, taking an atom to be all the points that lie nearest to it. With touching spheres as the atoms, it would be −0.0016 meV per magnetic atom, in place of −0.0019.", "In its projected form, r²SCAN sees the spin density only along the direction that is being tested, so a tilt of the spins away from that direction has no exchange field.", "The finest k-mesh has 504 points, with a smearing of 0.05 eV. The directions are compared by their free energies at that smearing. The PAW data and the cutoff, of 528 eV, are the defaults of the DFT code.", "The remaining notes are on the crystal's structure and ground state.", "The magnetic order is undecided, since the lowest states are too close to rank with confidence."]}, "run_times": {"this_property": ["r²SCAN single point (8 atoms, 63 k-points, spin-polarised): 17 s on 4 vCPUs (Intel Xeon).", "NumPy and SciPy, dipolar sum over the spin density: 6 s on 4 vCPUs (Intel Xeon).", "r²SCAN single point with force-theorem magnetic anisotropy, continued from the converged state (8 atoms, 63 k-points, 504-point k-mesh for the non-self-consistent bands, spin-polarised): 2.1 min on 4 vCPUs (Intel Xeon).", "Together these used 10 vCPU-minutes."]}}